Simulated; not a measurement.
{"formula": "C14H9O10S2Yb", "space_group": "P-1", "property": "band gap and magnetic moments under pressure", "method": {"name": "r²SCAN+rVV10, from cells of slightly less and more volume with the shape and atoms relaxed, at 0 K", "program": "dft", "known_error": "In our tests of r²SCAN on nine mostly stiff crystals without moments, the gap's dE/d ln V was on average 1.0 eV from the measured one and its dE/dP 7 meV per GPa, though a soft crystal's error per GPa can be many times that, and those tests say nothing of a magnet's slopes."}, "notes": ["The slopes leave out spin–orbit coupling, which can change them.", "The remaining notes are on the crystal's structure and ground state.", "r²SCAN binds trivalent Yb too weakly, by about 0.6 eV for each Yb atom beyond its usual error, and divalent YbCl₂ by 0.4, in our tests against measurement. It also puts Yb's filled 4f levels too high, which narrows the gap of a compound of divalent Yb or closes it.", "Beside the open 4f shell of trivalent Ce, Eu or Yb, the gap in r²SCAN+rVV10 usually opens at the 4f levels, and was 4 to 8 times too narrow in our tests on five oxides.", "r²SCAN+rVV10 can choose the wrong magnetic order, or give one to a crystal that really has none."], "caution": "Some of these results are doubtful; see the notes after them.", "structure": {"cell": {"a": 7.289, "b": 7.838, "c": 13.235, "alpha": 87.66, "beta": 87.92, "gamma": 85.13}, "sites": [["Yb", "2i", 0.1702, 0.3236, 0.4856], ["H", "2i", 0.0094, 0.3172, 0.2217], ["H", "2i", 0.028, 0.7658, 0.226], ["H", "2i", 0.1662, 0.5998, 0.6129], ["H", "2i", 0.2045, 0.7665, 0.0631], ["H", "2i", 0.2952, 0.6316, 0.9335], ["H", "2i", 0.3546, 0.0104, 0.3999], ["H", "2i", 0.4792, 0.0795, 0.7737], ["H", "2i", 0.461, 0.6306, 0.7682], ["H", "2i", 0.4883, 0.8616, 0.605], ["C", "2i", 0.0074, 0.0408, 0.2327], ["C", "2i", 0.0498, 0.1959, 0.1871], ["C", "2i", 0.0612, 0.8855, 0.1888], ["C", "2i", 0.1479, 0.1963, 0.095], ["C", "2i", 0.161, 0.8865, 0.0975], ["C", "2i", 0.1917, 0.3621, 0.0465], ["C", "2i", 0.2045, 0.0404, 0.0502], ["C", "2i", 0.2917, 0.3579, 0.9469], ["C", "2i", 0.3109, 0.0365, 0.9529], ["C", "2i", 0.3338, 0.5112, 0.8983], ["C", "2i", 0.3459, 0.202, 0.9016], ["C", "2i", 0.4275, 0.511, 0.8053], ["C", "2i", 0.4384, 0.2011, 0.8076], ["C", "2i", 0.4775, 0.3554, 0.7602], ["O", "2i", 0.0234, 0.11, 0.4194], ["O", "2i", 0.0771, 0.54, 0.5793], ["O", "2i", 0.1507, 0.1285, 0.6208], ["O", "2i", 0.146, 0.4971, 0.0872], ["O", "2i", 0.2714, 0.8333, 0.6588], ["O", "2i", 0.3155, 0.4907, 0.3687], ["O", "2i", 0.298, 0.8027, 0.3707], ["O", "2i", 0.3711, 0.9007, 0.9167], ["O", "2i", 0.3823, 0.1269, 0.4134], ["O", "2i", 0.4321, 0.3674, 0.5679], ["S", "2i", 0.1082, 0.9526, 0.6477], ["S", "2i", 0.4162, 0.6454, 0.3622]], "relaxed_in": "r²SCAN+rVV10", "starting_structure": "a measured one from the Crystallography Open Database"}, "values": {"gap_slope_with_pressure_meV_per_GPa": 32.6, "gap_slope_with_log_volume_eV": -0.58, "least_direct_gap_slope_with_log_volume_eV": -0.57, "log_moment_slope_with_log_volume": null, "hydrostatic_bulk_modulus_GPa": 17.8}, "ground_state": {"method": "r²SCAN+rVV10", "program": "dft", "energy_above_hull_meV_per_atom": 189, "band_gap_eV": 0.89, "band_gap_with_spin_orbit_eV": 0.87, "magnetic_order": "antiferromagnetic", "kind_of_order_is_decided_in_this_method": false}, "notes_on_the_results": {"notes": ["With 2% less and more volume (steps of 0.02 in ln V), and the shape and atoms relaxed, in the same magnetic order, the pressure changes by +0.38 and −0.33 GPa, which is a bulk modulus of 17.8 GPa. Each 1% of volume changes a by 0.31%, b by 0.08% and c by 0.64%, and the angles too.", "The r²SCAN+rVV10 gap changes by +9 meV when squeezed and by −14 meV when stretched, so dE/d ln V is −0.58 eV and dE/dP is 32.6 meV per GPa.", "The gap stays direct, so the least direct gap has nearly the same slope.", "The moments are too weak for a slope, at 0.028 μB per atom. From the squeezed cell to the stretched one, the integral of the spin density's size is 0.028, 0.028 and 0.028 μB per atom.", "A slope of under 1 eV in the volume is within the method's error, so even its sign is unsure.", "The remaining notes are on the crystal's structure and ground state.", "Its volume ends 5% smaller than in the measured structure from which it began.", "The magnetic order is undecided, since the lowest states are too close to rank with confidence."]}, "run_times": {"this_property": ["r²SCAN+rVV10 relaxation in a fixed cell, 11 runs (72 atoms, 60 k-points, spin-polarised): from 30 min (6 steps) to 2.0 h (12 steps) on 16 vCPUs (Intel Xeon), summing to 12 h.", "r²SCAN+rVV10 single point with band energies, 3 runs (72 atoms, 60 k-points, bands at 37 k-points, spin-polarised): 4.6 to 5.0 min each on 16 vCPUs (Intel Xeon), summing to 14 min.", "Together these used 190 vCPU-hours."]}}